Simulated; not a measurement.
{"formula": "SrSeO4", "space_group": "P2_1/c", "property": "relaxed structure and ground state", "method": {"name": "r²SCAN", "program": "dft", "in_general": "The crystal is relaxed with density functional theory in a plane-wave PAW code, using r²SCAN, a meta-GGA functional, with spin. DFT starts from a learned potential's guess (PET-MAD or PET-OMat) where that lies near the starting structure, and from the starting structure too where the guess goes far. A few collinear magnetic orders are tried wherever a moment survives, and the relaxation keeps the starting symmetry unless such an order lowers it. All this is at 0 K, for perfectly ordered crystals, without zero-point energy, spin–orbit coupling, a Hubbard U or long-range dispersion forces."}, "values": {"volume_Å3_per_atom": 14.57, "density_g_per_cm3": 4.38, "formation_energy_eV_per_atom": -1.856, "cohesive_energy_eV_per_atom": 4.47, "band_gap_eV": 4.67, "least_direct_gap_eV": 4.68, "magnetic_order": "none"}, "structure": {"cell": {"a": 6.871, "b": 7.355, "c": 8.665, "beta": 127.03}, "sites": [["Sr", "4e", 0.1787, 0.1567, 0.2795], ["Se", "4e", 0.3085, 0.665, 0.1935], ["O", "4e", 0.1165, 0.6621, 0.6148], ["O", "4e", 0.1913, 0.5047, 0.2469], ["O", "4e", 0.3287, 0.6099, 0.0194], ["O", "4e", 0.4108, 0.2152, 0.1241]], "relaxed_in": "r²SCAN", "starting_structure": "a measured one from the Crystallography Open Database", "before_relaxation": {"space_group": "P2_1/c", "cell": {"a": 6.874, "b": 7.34, "c": 8.656, "beta": 127.08}, "sites": [["Sr", "4e", 0.1779, 0.1577, 0.2792], ["Se", "4e", 0.3078, 0.6651, 0.1936], ["O", "4e", 0.1158, 0.6625, 0.6154], ["O", "4e", 0.1932, 0.5052, 0.2484], ["O", "4e", 0.3257, 0.6094, 0.0192], ["O", "4e", 0.412, 0.2167, 0.1248]]}}, "measured": ["Measured at an unlisted temperature: a = 6.874 Å, b = 7.340 Å, c = 8.656 Å and β = 127.08° (Effenberger and Pertlik, Zeitschrift für Kristallographie, 1986; COD 9014342). The relaxed volume is 0.3% larger. In the measured cell, the relaxed fractional coordinates put every atom within 0.02 Å of its measured place."], "notes_on_the_results": {"notes": ["Relaxed SrSeO₄: space group P2_1/c, 24 atoms in the primitive cell, 14.57 Å³ per atom, 4.38 g/cm³", "Neighbours: Sr has 9 O at 2.57 to 2.99 Å [1 more O at 3.31 Å]. Se has 4 O (2 at 1.64, 1 at 1.65 and 1 at 1.66 Å) [SeO₄ tetrahedron, angles 104 to 114°]. O1 has 1 Se at 1.66 Å and 3 Sr (1 at 2.64, 1 at 2.73 and 1 at 2.99 Å). O2 has 1 Se at 1.64 Å and 2 Sr at 2.58 and 2.66 Å. O3 has 1 Se at 1.65 Å and 2 Sr at 2.58 and 2.74 Å. O4 has 1 Se at 1.64 Å and 2 Sr at 2.57 and 2.67 Å.", "Formation energy: −1.856 eV per atom, from fcc Sr (space group Fm-3m, ferromagnetic in r²SCAN, unlike the real metal; the moments lower it by about 8 meV per atom), trigonal Se (space group P3_121) and O₂ molecules.", "Magnetism: no moments survive from a start with parallel spins.", "Band gap (r²SCAN): 4.67 eV, indirect, from the zone-boundary point k = (0.5, 0, 0) to Γ. The least direct gap is 4.68 eV, at Γ. Here k is in the reciprocal axes of the conventional cell."]}, "run_times": {"this_calculation": ["The learned potential PET-MAD, first guess at the structure, which DFT may not use (24 atoms): 9 s on 4 vCPUs (Intel Xeon).", "r²SCAN single point, 2 runs (24 atoms): 9 s (120 k-points) and 11 s (36 k-points, spin-polarised) on 16 vCPUs (AMD EPYC).", "r²SCAN relaxation (24 atoms, 36 k-points, 4 steps): 7 s on 16 vCPUs (AMD EPYC).", "r²SCAN single point with band energies, 2 runs (24 atoms, 36 k-points): 8 s (bands at 22 k-points) and 15 s (bands at 89 k-points) on 16 vCPUs (AMD EPYC).", "Together these used 14 vCPU-minutes."]}}